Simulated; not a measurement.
{"formula": "LaMgSnBi", "space_group": "Pmmm", "property": "relaxed structure and formation energy", "method": {"name": "r²SCAN+rVV10", "program": "dft"}, "notes": ["A learned potential took the relaxation's first steps, and DFT finished it. No distortion of lower symmetry was looked for, except any that an order of spins or orbitals brings, so the crystal may be unstable against one.", "The values with spin–orbit coupling rest on a further run, with no atom moved. All the others leave it out.", "The hull is built from a list of measured and predicted phases of these elements, in the same method. Most of those were relaxed by a learned potential and then loosely by DFT, which in a few left the potential's cell as it was.", "Without spin–orbit coupling, which lowers free atoms of Tl, Pb, Bi and Po, the cohesive energy is too high.", "The states at the Fermi level are averaged over about 0.1 eV.", "Our list of phases has no other structure of this formula, so none was compared."], "values": {"formation_energy_eV_per_atom": -0.612, "energy_above_hull_meV_per_atom": 142, "cohesive_energy_eV_per_atom": 3.63, "band_gap_eV": 0.0, "states_at_fermi_level_per_eV_per_atom": 0.53, "unenhanced_sommerfeld_coefficient_mJ_per_K2_per_mol_of_atoms": 1.26, "density_g_per_cm3": 7.3, "volume_Å3_per_atom": 27.91, "magnetic_order": "none", "formation_energy_with_spin_orbit_eV_per_atom": -0.604, "band_gap_with_spin_orbit_eV": 0.0, "states_at_fermi_level_with_spin_orbit_per_eV_per_atom": 0.55, "dimensions_of_bonding": 3, "is_polar": false, "nearest_neighbours_Å": {"La–Sn": 3.35, "Mg–Bi": 3.35}, "neighbours": {"La": "4 Sn at 3.35 Å, 4 Bi at 3.36 Å and 4 Mg at 3.53 Å", "Mg": "4 Bi at 3.35 Å, 4 Sn at 3.36 Å and 4 La at 3.53 Å", "Sn": "4 La at 3.35 Å, 4 Mg at 3.36 Å and 4 Bi at 3.53 Å [cuboctahedron]", "Bi": "4 Mg at 3.35 Å, 4 La at 3.36 Å and 4 Sn at 3.53 Å [cuboctahedron]"}, "lowest_mixture_of_other_formulas": [{"formula": "LaBi", "space_group": "Fm-3m", "share_of_atoms": 0.333, "formation_energy_eV_per_atom": -1.305, "structure_is_from": "the Materials Project"}, {"formula": "Mg2Sn", "space_group": "Fm-3m", "share_of_atoms": 0.25, "formation_energy_eV_per_atom": -0.262, "structure_is_from": "the Materials Project"}, {"formula": "LaSn3", "space_group": "Pm-3m", "share_of_atoms": 0.222, "formation_energy_eV_per_atom": -0.612, "structure_is_from": "the Materials Project"}, {"formula": "LaMg3Bi3", "space_group": "R-3", "share_of_atoms": 0.194, "formation_energy_eV_per_atom": -0.604, "structure_is_by_analogy": true}], "energy_above_that_mixture_meV_per_atom": 142}, "structure": {"cell": {"a": 4.483, "b": 5.004, "c": 4.977}, "sites": [["La", "1a", 0, 0, 0], ["Mg", "1g", 0, 0.5, 0.5], ["Sn", "1d", 0.5, 0, 0.5], ["Bi", "1f", 0.5, 0.5, 0]], "relaxed_in": "r²SCAN+rVV10", "before_relaxation": {"source": "a calculated one from the Alexandria database", "space_group": "Pmmm", "cell": {"a": 4.545, "b": 4.993, "c": 5.015}, "sites": [["La", "1a", 0, 0, 0], ["Mg", "1g", 0, 0.5, 0.5], ["Sn", "1d", 0.5, 0, 0.5], ["Bi", "1f", 0.5, 0.5, 0]]}}, "notes_on_the_results": {"notes": ["The formation energy is relative to double hcp La, hcp Mg, grey Sn and rhombohedral Bi.", "No lower state came from starting with parallel or opposed spins."], "on_the_method": {"known_error": "On compounds with a large volume per atom in our tests, it missed measured formation enthalpies by 0.06 eV per atom and volumes by 1.7% on average. Its competing phases and elements may have used any of our builds. Put on one zero, their energies agreed within 0.13 meV per atom in nine of ten, but about one magnetic run in fifty ended in another state."}}, "run_times": {"relaxation_and_ground_state": ["The learned potential PET-MAD, first guess at the structure, which DFT may not use (4 atoms): 14 s on 4 vCPUs (AMD EPYC).", "r²SCAN+rVV10 single point, 9 runs: from 6 s (4 atoms, 288 k-points, light settings) to 17 s (8 atoms, 144 k-points, spin-polarised, light settings) on 4 vCPUs, summing to 1.9 min.", "r²SCAN+rVV10 relaxation (4 atoms, 336 k-points, 6 steps): 20 s on 4 vCPUs (AMD EPYC).", "r²SCAN+rVV10 relaxation (4 atoms, 1,936 k-points, 5 steps): 20 s on 16 vCPUs (AMD EPYC).", "r²SCAN+rVV10 single point with band energies (4 atoms, 420 k-points, bands at 325 k-points): 8 s on 16 vCPUs (AMD EPYC).", "r²SCAN+rVV10 single point with density of states (4 atoms, 1,458 k-points): 13 s on 16 vCPUs (AMD EPYC).", "r²SCAN+rVV10+SOC single point with density of states (4 atoms, 1,458 k-points): 22 s on 16 vCPUs (AMD EPYC).", "Together these used 27 vCPU-minutes."]}}